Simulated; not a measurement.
{"formula": "Ti4Cr2Ge5", "space_group": "Ibam", "property": "relaxed structure and formation energy", "method": {"name": "r²SCAN", "program": "dft", "known_error": "On magnetic metals in our tests, it missed measured formation enthalpies by 0.08 eV per atom and volumes by 2% on average. Its competing phases and elements may have used one too. Put on one zero, their energies agreed within 0.13 meV per atom in nine of ten, but about one magnetic run in fifty ended in another state."}, "notes": ["A learned potential took the relaxation's first steps, and DFT finished it. No distortion of lower symmetry was looked for, except any that an order of spins or orbitals brings, so the crystal may be unstable against one.", "The hull is built from a list of measured and predicted phases of these elements, in the same method. Most of those were relaxed by a learned potential and then loosely by DFT, which in a few left the potential's cell as it was.", "In our tests the cohesive energies of 22 transition metals missed by 0.4 eV per atom on average, and a compound carries its elements' errors in proportion.", "The states at the Fermi level are averaged over about 0.1 eV.", "A label such as Ti1 counts that element's sites, in the structure's order.", "The formation energy is relative to ω-Ti (lower in r²SCAN than its usual form), antiferromagnetic bcc Cr and diamond Ge.", "Our list of phases has no other structure of this formula, so none was compared.", "r²SCAN puts the magnetic metals Cr, Fe and Co too low in energy beside many of their compounds, so one that has been made can seem unstable, most of all where that element is among its competing phases. In our tests, the formation energies of CoSb, Co₂P, Zr₂Co, HfCo₂, FeGe, FeSi and Cr₃Si lay about 0.1 to 0.2 eV per atom above measured ones, but those of Pt's alloys with Cr or Fe (CrPt₃, FePt, FePt₃ and Fe₃Pt) lay about as far below.", "r²SCAN can give a metal moments that are too large, or that the real one lacks, and can choose the wrong order."], "structure": {"cell": {"a": 7.903, "b": 16.605, "c": 5.074}, "sites": [["Ti", "8j", 0.108, 0.1421, 0], ["Ti", "8j", 0.2406, 0.4368, 0], ["Cr", "8g", 0, 0.3076, 0.25], ["Ge", "4a", 0, 0, 0.25], ["Ge", "8j", 0.0956, 0.5706, 0], ["Ge", "8j", 0.2003, 0.7869, 0]], "relaxed_in": "r²SCAN", "before_relaxation": {"source": "a calculated one from the Materials Project", "space_group": "Ibam", "cell": {"a": 7.857, "b": 16.508, "c": 5.047}, "sites": [["Ti", "8j", 0.1079, 0.1432, 0], ["Ti", "8j", 0.2404, 0.4357, 0], ["Cr", "8g", 0, 0.3073, 0.25], ["Ge", "4a", 0, 0, 0.25], ["Ge", "8j", 0.0948, 0.5715, 0], ["Ge", "8j", 0.2009, 0.7857, 0]]}}, "values": {"formation_energy_eV_per_atom": -0.494, "energy_above_hull_meV_per_atom": 0, "cohesive_energy_eV_per_atom": 4.59, "band_gap_eV": 0.0, "states_at_fermi_level_per_eV_per_atom": 0.59, "unenhanced_sommerfeld_coefficient_mJ_per_K2_per_mol_of_atoms": 1.4, "density_g_per_cm3": 6.57, "volume_Å3_per_atom": 15.13, "magnetic_order": "antiferromagnetic", "kind_of_order_is_decided_in_this_method": true, "net_moment_μB_per_formula_unit": 0.0, "dimensions_of_bonding": 3, "is_polar": false, "nearest_neighbours_Å": {"Cr–Ge": 2.5, "Ti–Ge": 2.5, "Ge–Ge": 2.54}, "neighbours": {"Ti1": "7 Ge at 2.63 to 2.89 Å, 5 Ti (2 at 3.06, 2 at 3.10 and 1 at 3.18 Å) and 2 Cr at 3.14 Å", "Ti2": "7 Ge at 2.50 to 2.79 Å, 5 Ti (2 at 3.10, 1 at 3.18 and 2 at 3.29 Å) and 2 Cr at 3.13 Å", "Cr": "6 Ge (2 at 2.50, 2 at 2.56 and 2 at 2.71 Å), 2 Cr at 2.54 Å and 4 Ti (2 at 3.13 and 2 at 3.14 Å)", "Ge1": "2 Ge at 2.54 Å and 8 Ti (4 at 2.63 and 4 at 2.81 Å)", "Ge2": "5 Ti at 2.50 to 2.79 Å, 2 Cr at 2.50 Å and 3 Ge (1 at 2.79 and 2 at 2.95 Å)", "Ge3": "5 Ti at 2.53 to 2.89 Å, 4 Cr (2 at 2.56 and 2 at 2.71 Å) and 2 Ge at 2.93 Å"}, "lowest_mixture_of_other_formulas": [{"formula": "Ti5Ge4", "space_group": "Pnma", "share_of_atoms": 0.654, "formation_energy_eV_per_atom": -0.737, "structure_is_from": "the Materials Project"}, {"formula": "Cr5Ge3", "space_group": "I4/mcm", "share_of_atoms": 0.291, "formation_energy_eV_per_atom": -0.012, "structure_is_from": "the Materials Project"}, {"formula": "Ge", "share_of_atoms": 0.054}], "energy_above_that_mixture_meV_per_atom": -9}, "notes_on_the_results": {"notes": ["The relaxed crystal is itself among the listed phases, one from the Materials Project, and the Materials Project or the COD lists a sample in its space group."]}, "run_times": {"relaxation_and_ground_state": ["r²SCAN single point (22 atoms, 36 k-points, spin-polarised): 41 s on 4 vCPUs (AMD EPYC).", "r²SCAN single point, 31 runs: from 6 s (22 atoms, 135 k-points, light settings) to 2.7 min (44 atoms, 240 k-points, spin-polarised) on 16 vCPUs, summing to 32 min.", "r²SCAN relaxation, 8 runs (spin-polarised): from 42 s (22 atoms, 135 k-points, 7 steps) to 2.7 min (44 atoms, 80 k-points, 6 steps) on 16 vCPUs (AMD EPYC), summing to 11 min.", "r²SCAN single point, 2 runs (22 atoms, spin-polarised, light settings): 27 s (135 k-points) and 53 s (128 k-points) on 16 vCPUs (AMD EPYC).", "r²SCAN single point with band energies (44 atoms, 240 k-points, bands at 100 k-points, spin-polarised): 3.4 min on 16 vCPUs (AMD EPYC).", "Together these used 13 vCPU-hours."]}}